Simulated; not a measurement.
{"formula": "LiTaO3", "space_group": "R3c", "property": "point defect", "of": {"defect": "O vacancy"}, "method": {"name": "HSE06 supercell at one k-point, with the atoms relaxed from where r²SCAN left them after a search in PBEsol, and corrected for its size, with r²SCAN's changes of energy in a larger supercell of 190 atoms", "program": "VASP 6.6.1, with our DFT code for the band gap and the permittivities, and pydefect 0.10.1 for the correction", "known_error": "Seven anion vacancies' levels were 0.5 eV from measured ones on average; those tests had no larger supercell and no relaxation in the hybrid."}, "notes": ["Charges from +2 to 0 were calculated, in a supercell of 80 atoms whose images lie 10.3 Å apart. There, at one mean-value k-point, away from Γ, VASP relaxed six defect structures with PBEsol, and then, with r²SCAN, the best at each charge that the defect held. A relaxation stops, often at its first step in the second functional, once it is predicted to gain under 4 meV more in the first or 8 meV in the second, and that gain is counted. One that runs out of steps may have up to 50 meV left. The size correction (after Kumagai and Oba) uses a static permittivity of 33 to 39 by axis.", "In such a compound of Ta, HSE06's gap may be too wide as well as too narrow, and the levels' depths err with it.", "The remaining notes are on the crystal's structure and ground state.", "In a wide-gap oxide of Ti, V, Nb, Ta, Mo or W, the gap in r²SCAN is typically 0 to 15% below the measured edge of absorption, by our tests.", "With spin–orbit coupling a gap in r²SCAN is usually too narrow, so it needn't be nearer the real one than the gap without."], "caution": "Some of these results are doubtful; see the notes after them.", "values": {"host_band_gap_eV": 5.41, "stable_charges": [2, 1, 0], "further_charges_may_be_stable": true, "transition_levels": [{"charges": "+2/+1", "above_valence_band_eV": 4.34, "below_conduction_band_eV": 1.06}, {"charges": "+1/0", "above_valence_band_eV": 4.59, "below_conduction_band_eV": 0.82}], "capture_of_a_carrier": {"charge_before": 1, "captures": "hole", "zero_phonon_line_eV": 4.34, "relaxation_energy_eV": 1.22, "mean_phonon_energy_meV": 59, "huang_rhys_factor": 20.5, "classical_barrier_to_nonradiative_capture_eV": 2.01, "emission_peak_if_radiative_eV": 3.13, "emission_width_at_300_K_eV": 0.7}}, "structure": {"cell": {"a": 5.136, "c": 13.8}, "sites": [["Li", "6a", 0, 0, 0], ["Ta", "6a", 0, 0, 0.2168], ["O", "18b", 0.0471, 0.3437, 0.2856]], "relaxed_in": "r²SCAN", "starting_structure": "a measured one from the Crystallography Open Database"}, "ground_state": {"method": "r²SCAN", "program": "our DFT code", "energy_above_hull_meV_per_atom": 0, "magnetic_order": "none"}, "notes_on_the_results": {"notes": ["VASP then relaxed the perfect cell and three of the defect's structures in HSE06, on the same lattice. The perfect cell's atoms moved by up to 0.02 Å, which gained 0.08 eV, and the defect's structures were given the same moves beforehand. The valence-band top is the perfect cell's highest level, moved by r²SCAN's step from its k-point to the true top. The gap of 5.41 eV is HSE06's by our DFT code on r²SCAN's structure, plus the 0.02 eV by which relaxing widened it at the cell's k-point. These values leave out spin–orbit coupling, which narrows the ground state's gap by 0.13 eV.", "With r²SCAN, VASP also relaxed the states that are stable or nearly so in a larger supercell, of 190 atoms whose images lie 13.7 Å apart, and corrected them likewise. That changed their energies by −0.10 eV at +2, −0.02 eV at +1 and +0.01 eV at 0. HSE06 wasn't run in that cell, and its energies at those charges are given the same changes.", "As the Fermi level rises through the gap, the defect's charge goes from +2 to +1, then 0. (+2/+1) lies 4.34 eV above the valence-band top and 1.06 eV below the conduction-band bottom. (+1/0) lies 4.59 eV above the valence-band top and 0.82 eV below the conduction-band bottom. No negative state was found to be stable in the gap.", "Counting from the valence-band top, the study from r²SCAN's energies, in HSE06's gap of 5.39 eV on r²SCAN's structure, has (+2/+1) at 4.23 eV; (+1/0) at 4.55 eV.", "At a charge of +2, its 2 nearest Ta (at first 1.90 to 2.07 Å away) move by 0.2 to 0.4 Å outwards, and its 2 nearest Li (at first 2.05 to 2.28 Å away) move about 0.25 Å outwards. At a charge of +1, with one unpaired electron and 58% of the atoms' spin on two Ta, its 2 nearest Ta (at first 1.90 to 2.07 Å away) move about 0.15 Å outwards, and its 2 nearest Li (at first 2.05 to 2.28 Å away) move about 0.15 Å outwards. At a charge of 0, its 2 nearest Ta (at first 1.90 to 2.07 Å away) move by under 0.05 Å on average, and its 2 nearest Li (at first 2.05 to 2.28 Å away) move about 0.05 Å outwards.", "The defect's own relaxation in HSE06 gained 0.01 eV at +2, 0.01 eV at +1 and 0.01 eV at 0.", "At a charge of +1 the defect can capture a hole from the valence-band top, which frees 4.34 eV. The atoms then move, by 3.7 amu^½ Å in mass-weighted distance, and give 1.22 eV to phonons, so the emission peaks at 3.13 eV. Of that relaxation, 0.37 eV is the correction for the cell's size, mostly for the ions' polarisation beyond it. The motion and its forces are only those within the cell. By the forces that set off that motion, the phonons' mean energy is 59 meV, and so the Huang–Rhys factor is 20. That makes the band 0.63 eV wide at half its height in the cold, and 0.70 eV at 300 K. The two states' parabolas cross 2.0 eV up, which is the classical barrier to capture without light. Any error in HSE06's gap passes into these energies. Stiff modes rule the phonons' mean energy, so the Huang–Rhys factor is a lower bound. In our one test, HSE06 put the emission of C in GaN 0.6 eV too low.", "No run was made at a negative charge, since the search stops where PBEsol shows no level of the defect's own for more electrons, so such a state isn't ruled out.", "The remaining notes are on the crystal's structure and ground state.", "Learned potentials relaxed some other structures of this formula and put them higher, and DFT didn't calculate them, so one may still be lower."]}, "run_times": {"this_property": ["Our DFT code, r²SCAN single point (10 atoms, 108 k-points): 4 s on 4 vCPUs (Intel Xeon 6975P-C).", "Our DFT code, HSE06 single point with band energies (10 atoms, 4×4×4 k-mesh, bands at 3 k-points): 14 s on 16 vCPUs (Intel Xeon).", "Our DFT code, r²SCAN single point with band energies (10 atoms, 6×6×6 k-mesh, bands at 4 k-points): 6 s on 4 vCPUs (AMD EPYC 9R45).", "Our DFT code, r²SCAN DFPT Γ-point phonons, permittivity and Born charges with their ground state (10 atoms, 108 k-points, 108-point k-mesh for the density and further k-points of its own for the field's response): 42 s on 4 vCPUs (Intel Xeon Platinum 8259CL).", "pydefect, finite-size charge corrections, 12 runs: 2 to 3 s each on 4 vCPUs (AMD EPYC), summing to 28 s.", "Its runs, timed or not, include those on the perfect crystal, and the semilocal search for the defect's structures."]}}